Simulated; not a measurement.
{"formula": "YBiO4", "space_group": "P2/c", "property": "electric field gradients and quadrupole couplings", "method": {"name": "r²SCAN", "program": "dft", "known_error": "In our tests on 74 crystals, 83 quadrupole couplings of various elements lay typically 10% from the measured ones, and within 25% four times in five, though small ones can be far off."}, "notes": ["The gradients are for atoms at rest. Vzz is the tensor's principal value of largest size. A coupling is the size of eQVzz/h, for the isotope's tabulated quadrupole moment Q (Stone, IAEA, INDC(NDS)-0833, 2021, and for Bi arXiv:2503.19488). A site's number counts its element's sites in the structure's order. The gradients are calculated with harder PAW data than usual, which can change the gradients at elements other than Bi by about a tenth.", "Spin–orbit coupling is left out, which can move the gradients at and beside Bi. In our tests it moved some heavy elements' by next to nothing, and Bi's in Bi₂Se₃ by over half.", "The remaining notes are on the crystal's structure and ground state.", "The gap in r²SCAN is typically 20 to 30% too narrow, by our tests."], "caution": "Some of these results are doubtful; see the notes after them.", "values": {"sites": {"Y": {"Vzz_1e21_V_per_m2": -2.93, "asymmetry": 0.85}, "Bi": {"Vzz_1e21_V_per_m2": -21.2, "asymmetry": 0.03, "Vzz_axis": "at 47° to its shortest bond (to O)", "isotope": "209Bi", "quadrupole_coupling_size_MHz": 216, "highest_NQR_line_MHz": 36.0}, "O1": {"Vzz_1e21_V_per_m2": 13.1, "asymmetry": 0.03, "isotope": "17O", "quadrupole_coupling_size_MHz": 8.14, "highest_NQR_line_MHz": 2.44}, "O2": {"Vzz_1e21_V_per_m2": 9.94, "asymmetry": 0.38, "isotope": "17O", "quadrupole_coupling_size_MHz": 6.15, "highest_NQR_line_MHz": 1.8}}}, "structure": {"cell": {"a": 5.251, "b": 5.509, "c": 5.469, "beta": 94.39}, "sites": [["Y", "2e", 0, 0.2341, 0.25], ["Bi", "2f", 0.5, 0.7147, 0.25], ["O", "4g", 0.2442, 0.0593, 0.5709], ["O", "4g", 0.2529, 0.4508, 0.9779]], "relaxed_in": "r²SCAN", "starting_structure": "a calculated one, made by putting other elements into a structure from the Materials Project or the Crystallography Open Database and relaxing it with the learned potential PET-OMat"}, "ground_state": {"method": "r²SCAN", "program": "dft", "energy_above_hull_meV_per_atom": 0, "magnetic_order": "none"}, "notes_on_the_results": {"notes": ["By Löwdin's projections, Bi's p orbital along the axis of Vzz holds 0.57 electrons, and the two across it 0.55 each on average. These counts move charge from anions to cations, so they compare only between sites with like neighbours, and to about 0.03 electron. In our tests an imbalance of under 0.2 electron followed the gradient poorly.", "Where the asymmetry is near 1, Vzz's sign and axis say little."]}, "run_times": {"this_property": ["r²SCAN single point with electric field gradients (12 atoms, 250 k-points, 800 eV cutoff): 26 s on 4 vCPUs (AMD EPYC).", "r²SCAN single point (12 atoms, 250 k-points): 19 s on 4 vCPUs (AMD EPYC).", "Together these used 3.0 vCPU-minutes."]}}